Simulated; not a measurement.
{"formula": "TbNiSb", "space_group": "F-43m", "property": "large polarons", "method": {"name": "r²SCAN, by Fröhlich's model and Feynman's solution of it, from the band masses, the Born charges and the vibrations at Γ", "program": "our DFT code", "known_error": "In our tests on six simple semiconductors and halides, the electrons' coupling lay within 20% of the value that follows from measurements in five (listed by Devreese, arXiv:cond-mat/0004497) and was half of it in CuCl (whose measured phonon we took from memory), and holes, edges of d or f bands and compounds of Pb, Bi or Po weren't tested; none of those tests used our PAW files with 4f in the core."}, "notes": ["Spin–orbit coupling is left out. Where an edge is made of the levels of Sb, other than s levels, it can change that carrier's mass severalfold, and the other values change with the mass.", "With 4f held in the core, the band edges are those of the other electrons, and the real crystal may have a 4f level between them.", "Masses are in electron masses, at the polar phonons' energy from each band edge, and α is the Fröhlich coupling. The model leaves out short-range forces, which can trap a carrier whatever its α.", "The remaining notes are on the crystal's structure and ground state.", "Tb is calculated as trivalent, with its 4f electrons held in the core, so their moment and levels are left out. Its PAW file is pslibrary's, regenerated with an added f projector that was set by agreement with VASP.", "The ground state's values with spin–orbit coupling are our DFT code's without it, plus the changes that VASP finds in r²SCAN, since our DFT code can't add it with our PAW files that hold 4f electrons in the core."], "caution": "Some of these results are doubtful; see the notes after them.", "values": {"electron_frohlich_coupling": 0.214, "electron_polaron_binding_meV": 4.9, "electron_polaron_mass_m_e": 0.73, "hole_frohlich_coupling": 0.129, "hole_polaron_binding_meV": 3.0, "hole_polaron_mass_m_e": 0.33, "mean_longitudinal_polar_phonon_meV": 23}, "structure": {"cell": {"a": 6.333}, "sites": [["Tb", "4a", 0, 0, 0], ["Ni", "4c", 0.25, 0.25, 0.25], ["Sb", "4b", 0.5, 0.5, 0.5]], "relaxed_in": "r²SCAN", "starting_structure": "a measured one from the Crystallography Open Database"}, "ground_state": {"method": "r²SCAN", "program": "our DFT code", "energy_above_hull_meV_per_atom": 0, "magnetic_order_without_4f_moments": "none"}, "notes_on_the_results": {"notes": ["ε∞ is 16.94 and ε₀ is 19.9, and 1/ε∞ − 1/ε₀, as a mean over directions, is 0.00881. The longitudinal polar modes that screen most lie at about 23 meV.", "Electrons, at X: the conductivity mass is 0.70, and α uses ⟨√m⟩² = 1.0. Summed over the polar modes, α is 0.21, and with a mean phonon of 23 meV the length √(ħ/2mω) is 12.8 Å. The polaron is bound by 4.9 meV, and its mass is 0.73. With the band's anisotropy, the coupling adds to the polaron's mass, to first order, as α = 0.28 would in a round band. By direction and band, the masses run from about 0.51 to 12 or more, so one mass stands for them only roughly.", "Holes, at Γ: the conductivity mass is 0.33, and α uses ⟨√m⟩² = 0.36, over 3 bands. Summed over the polar modes, α is 0.13, and with a mean phonon of 23 meV the length √(ħ/2mω) is 21.3 Å. The polaron is bound by 3.0 meV, and its mass is 0.33. By direction and band, the masses run from about 0.11 to 1.7 or more, so one mass stands for them only roughly.", "Each band within 0.12 eV of an edge is calculated out to 0.4 Å⁻¹ from it, and interpolated smoothly between the calculated directions. The conductivity mass is from the carriers' mean squared speed in those bands, by Boltzmann's weights. Their kT is set to two fifths of the phonons' energy, so that a parabolic band's current would be carried at that energy.", "For the coupling and the range of masses, a band is taken as a parabola in each direction, which understates α and the polaron's mass where it flattens further out. Where it doesn't reach the phonons' energy, the parabola is fitted where it comes nearest to that, and is rough. In the coupling, a split-off band counts by its Boltzmann factor at 300 K, or is left out if it's over 0.04 eV away and flat in some direction. A polaron's mass is the conductivity mass times the factor that Feynman's whole solution gives for the ellipsoid that best fits its band.", "With so narrow a calculated gap, ε∞ and a light band's mass can be far off, and the polarons' values with them.", "The remaining notes are on the crystal's structure and ground state.", "Learned potentials relaxed some other structures of this formula and put them higher, and DFT didn't calculate them, so one may still be lower.", "Without spin–orbit coupling, a narrow gap in r²SCAN of a compound of Sb, Te, Hg or Tl can be too wide as well as too narrow."]}, "run_times": {"this_property": ["Our DFT code, r²SCAN DFPT Γ-point phonons, permittivity and Born charges with their ground state (3 atoms, 7×7×7 k-mesh, 10×10×10 non-uniform k-mesh for the field's response in a reduced basis): 3.6 min on 4 vCPUs (Intel Xeon).", "Our DFT code, r²SCAN single point with band energies, 2 runs (3 atoms, 7×7×7 k-mesh): 9 s (bands at 56 k-points) and 9 s (bands at 49 k-points) on 4 vCPUs (Intel Xeon).", "Our DFT code, r²SCAN single point with band energies (3 atoms, 7×7×7 k-mesh, bands at 169 k-points): 6 s on 16 vCPUs (Intel Xeon).", "Together these used 17 vCPU-minutes."]}}